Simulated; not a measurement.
{"formula": "Al2SiO5", "space_group": "Pnnm", "property": "point defect", "of": {"defect": "interstitial H"}, "method": {"name": "r²SCAN supercell at one k-point, searched from several starting structures in PBEsol, corrected for its size, and set against HSE06's band edges", "program": "VASP 6.6.1, with our DFT code for the band edges and the permittivity, and pydefect 0.10.1 for the correction", "known_error": "Hydrogen's levels were 0.07 eV from measured ones on average in eight semiconductors, though in wide gaps it came out deep where a shallow state is also seen; formation energies were 0.5 eV off for Schottky and Frenkel pairs, nearly all in halides, and a like calculation of neutral oxygen vacancies was 0.8 eV off."}, "notes": ["Charges from +1 to −1 were calculated, in a supercell of 64 atoms whose images lie 9.6 Å apart. There, at one mean-value k-point, away from Γ, VASP relaxed eleven defect structures with PBEsol, and then, with r²SCAN, the best at each charge that the defect held. A relaxation stops, often at its first step in the second functional, once it is predicted to gain under 4 meV more in the first or 8 meV in the second, and that gain is counted. One that runs out of steps may have up to 50 meV left. The size correction (after Kumagai and Oba) uses a static permittivity of 5.4 to 8.6 by axis.", "Only its likeliest places were calculated, so a lower one may have been missed. Only the nearest neighbours are listed, so longer bonds may be left out. HSE06 often makes so wide a gap too narrow, by a few tenths of an eV or, in the widest, by over 2 eV, so levels may lie further from one edge or both than is given, and one just inside the true gap may be missed. The edges' error also passes into the formation energies of charged states, and of those with a shallow or localised carrier.", "The remaining notes are on the crystal's structure and ground state.", "The gap in r²SCAN is typically 20 to 30% too narrow, by our tests."], "caution": "Some of these results are doubtful; see the notes after them.", "values": {"host_band_gap_eV": 6.83, "stable_charges": [1, -1], "transition_levels": [{"charges": "+1/-1", "above_valence_band_eV": 4.47, "below_conduction_band_eV": 2.36}], "formation_energy_with_fermi_level_at_valence_band_top_eV": {"+1": -2.3, "0": 2.96, "-1": 6.64}, "formation_energy_with_fermi_level_in_mid_gap_eV": 1.12, "growth_for_these_energies": {"favours_the_defect": "most", "chemical_potentials_from_elements_at_0_K_eV": {"H": -0.71}, "in_equilibrium_with": ["H₂ gas at 1000 K and 1 bar"]}}, "structure": {"cell": {"a": 7.791, "b": 7.897, "c": 5.558}, "sites": [["Al", "4e", 0, 0, 0.2418], ["Al", "4g", 0.1297, 0.3612, 0], ["Si", "4g", 0.2462, 0.7484, 0], ["O", "4g", 0.0773, 0.1371, 0], ["O", "4g", 0.1029, 0.5999, 0], ["O", "4g", 0.4247, 0.6376, 0], ["O", "8h", 0.2298, 0.8666, 0.2396]], "relaxed_in": "r²SCAN", "starting_structure": "a measured one from the Crystallography Open Database"}, "ground_state": {"method": "r²SCAN", "program": "our DFT code", "energy_above_hull_meV_per_atom": 0, "magnetic_order": "none"}, "notes_on_the_results": {"notes": ["Aligned by the mean electrostatic potential, HSE06's valence-band top lies 0.91 eV below r²SCAN's, and its conduction-band bottom 0.24 eV above r²SCAN's, whose gap is 5.68 eV with the supercell's settings. Unless it is said below, a deep level stays put while those edges move, so its depth changes by that edge's shift.", "The level (+1/−1) takes more than one electron at once (negative U), and there the charge 0 lies 0.79 eV higher.", "At a charge of +1, it has 1 O at 0.99 Å. At a charge of −1, it has 1 Si at 1.57 Å.", "H₂ is taken as no richer than at 1000 K and 1 bar, and all else is at 0 K. Steam and hydrogen's other gaseous compounds are counted only as solids at 0 K, so in a crystal that hydrogen reduces easily the true formation energy is higher. With the Fermi level less than 2.30 eV above the valence-band top, or less than 0.18 eV below the conduction-band bottom, its energy is below zero, so it would form until it had pushed the Fermi level back.", "Another form of this crystal is 2 meV per atom lower, so this one may be unstable to a distortion that this supercell can't hold."]}, "run_times": {"this_property": ["Our DFT code, r²SCAN single point (32 atoms, 24 k-points): 11 s on 4 vCPUs (AMD EPYC).", "Our DFT code, HSE06 single point (32 atoms, 16 k-points): 43 s on 16 vCPUs (AMD EPYC).", "Our DFT code, r²SCAN single point with band energies (32 atoms, 54 k-points, bands at 4 k-points): 16 s on 4 vCPUs (AMD EPYC).", "Our DFT code, r²SCAN DFPT Γ-point phonons, permittivity and Born charges with their ground state (32 atoms, 24 k-points, further k-points of its own for the field's response): 50 s on 16 vCPUs (AMD EPYC).", "pydefect, finite-size charge corrections, 11 runs: 1 to 3 s each on 4 vCPUs (AMD EPYC), summing to 24 s.", "Its runs, timed or not, include those on the perfect crystal, and any on an element, but not those behind its hull of competing phases."]}}